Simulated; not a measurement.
{"formula": "NH5FeP3O10", "space_group": "C2/c", "property": "relaxed structure and formation energy", "method": {"name": "r²SCAN+U (U = 2.5 eV on Fe)", "program": "dft", "known_error": "On oxides and halides with a U in our tests, it missed measured formation enthalpies by 0.03 eV per atom and volumes by 1% on average. Its competing phases and elements may have used any of our builds. Put on one zero, their energies agreed within 0.13 meV per atom in nine of ten, but about one magnetic run in fifty ended in another state."}, "notes": ["The hull is built from a list of measured and predicted phases of these elements, in the same method. Most of those were relaxed by a learned potential and then loosely by DFT, which in a few left the potential's cell as it was.", "The energies of the metals with a U, and of O₂, F₂ and Cl₂, each have a shift that is fitted to measured formation enthalpies.", "The formation energy leaves out zero-point energy, which matters with so much hydrogen, and in our tests those of compounds rich in N–H bonds lay 0.06 to 0.19 eV per atom below their measured enthalpies.", "A label such as H1 counts that element's sites, in the structure's order.", "The formation energy is relative to N₂ molecules, H₂ molecules, Fe's fitted energy, black P (measured enthalpies usually start from red P or else from white P, which lies higher) and O₂'s fitted energy.", "Our list of phases has no other structure of this formula, so none was compared.", "In our tests on oxides, the gap in r²SCAN with a U missed measured ones by 0.5 eV on average, and was about as often too wide as too narrow.", "r²SCAN+U can choose the wrong magnetic order, or give one to a crystal that really has none."], "values": {"formation_energy_eV_per_atom": -1.797, "energy_above_hull_meV_per_atom": 0, "band_gap_eV": 3.01, "gap_is_direct": false, "least_direct_gap_eV": 3.04, "density_g_per_cm3": 2.45, "volume_Å3_per_atom": 11.1, "magnetic_order": "antiferromagnetic", "kind_of_order_is_decided_in_this_method": true, "net_moment_μB_per_formula_unit": 0.0, "dimensions_of_bonding": 3, "is_polar": false, "nearest_neighbours_Å": {"N–H": 1.02, "H–O": 1.19, "P–O": 1.5, "Fe–O": 1.99}, "neighbours": {"N": "4 H (2 at 1.02 and 2 at 1.03 Å)", "H1": "2 O at 1.19 Å (180° apart)", "H2": "1 N at 1.02 Å, facing 1 O at 2.30 Å (N–H···O 131°)", "H3": "1 N at 1.03 Å, facing 1 O at 1.83 Å (N–H···O 162°)", "Fe": "6 O (2 at 1.99 and 4 at 2.01 Å) [FeO₆ octahedron, angles 87 to 93°]", "P1 and P2": "4 O at 1.50 to 1.62 Å", "O1, O4 and O5": "1 P at 1.50 to 1.51 Å and 1 Fe at 1.99 to 2.01 Å (P–O–Fe 133 to 148°)", "O2": "2 P at 1.58 and 1.62 Å (132° apart)", "O3": "1 H at 1.19 Å and 1 P at 1.53 Å"}, "lowest_mixture_of_other_formulas": [{"formula": "FeHP2O7", "space_group": "P2_1/c", "share_of_atoms": 0.55, "formation_energy_eV_per_atom": -2.138, "structure_is_from": "the Materials Project"}, {"formula": "(NH4)4P4O12", "space_group": "Cmce", "share_of_atoms": 0.45, "formation_energy_eV_per_atom": -1.356, "structure_is_from": "the Materials Project"}], "energy_above_that_mixture_meV_per_atom": -11}, "structure": {"cell": {"a": 12.204, "b": 8.275, "c": 9.579, "beta": 113.39}, "sites": [["N", "4e", 0, 0.5508, 0.25], ["H", "4c", 0.25, 0.25, 0], ["H", "8f", 0.0092, 0.4771, 0.3392], ["H", "8f", 0.0754, 0.3778, 0.78], ["Fe", "4d", 0.25, 0.25, 0.5], ["P", "4e", 0, 0.1183, 0.25], ["P", "8f", 0.2125, 0.0728, 0.7934], ["O", "8f", 0.0736, 0.2139, 0.3887], ["O", "8f", 0.0812, 0.004, 0.1995], ["O", "8f", 0.1877, 0.2221, 0.8704], ["O", "8f", 0.2121, 0.4474, 0.5945], ["O", "8f", 0.2402, 0.3877, 0.3252]], "relaxed_in": "r²SCAN+U (U = 2.5 eV on Fe)", "before_relaxation": {"source": "a calculated one from the Materials Project", "space_group": "C2/c", "cell": {"a": 12.214, "b": 8.551, "c": 9.466, "beta": 112.3}, "sites": [["N", "4e", 0, 0.5436, 0.25], ["H", "4c", 0.25, 0.25, 0], ["H", "8f", 0.0378, 0.4723, 0.3439], ["H", "8f", 0.0659, 0.3868, 0.7405], ["Fe", "4d", 0.25, 0.25, 0.5], ["P", "4e", 0, 0.124, 0.25], ["P", "8f", 0.2102, 0.0673, 0.7954], ["O", "8f", 0.0729, 0.2183, 0.3897], ["O", "8f", 0.0818, 0.0127, 0.1972], ["O", "8f", 0.1802, 0.206, 0.878], ["O", "8f", 0.2117, 0.4424, 0.5976], ["O", "8f", 0.2415, 0.3856, 0.3241]]}}, "notes_on_the_results": {"notes": ["DFT reaches this structure both by itself and after a learned potential has taken the relaxation's first steps. No distortion of lower symmetry was looked for, except any that an order of spins or orbitals brings, so the crystal may be unstable against one.", "Through its 6 O, Fe shares corners with 6 P. Through its 4 O, P1 shares corners with 2 Fe and 2 P (P–O–P 132°). Through its 4 O, P2 shares corners with 2 Fe and 1 P (P–O–P 132°). That count leaves out N.", "The relaxed crystal is itself among the listed phases, one from the Materials Project, and the Materials Project or the COD lists a sample in its space group.", "Occupations of the d shells' natural orbitals, out of 1 for each spin, with U = 2.5 eV on Fe: Fe, majority 1.00, 0.99 × 4 and minority 0.22, 0.21, 0.10, 0.08, 0.06.", "The band gap is indirect, from the zone-boundary point k = (1, 0, 0) to Γ. The least direct gap lies at the zone-boundary point k = (1, 0, 0). Here k is in the reciprocal axes of the conventional cell."]}, "run_times": {"relaxation_and_ground_state": ["The learned potential PET-OMat, first guess at the structure, which DFT may not use (40 atoms): 12 s on 4 vCPUs (AMD EPYC).", "r²SCAN+U single point, 11 runs (spin-polarised): from 8 s (40 atoms, 24 k-points, light settings) to 33 s (80 atoms, 15 k-points, light settings) on 16 vCPUs (AMD EPYC), summing to 3.1 min.", "r²SCAN+U single point (40 atoms, 24 k-points, light settings): 23 s on 4 vCPUs (AMD EPYC).", "r²SCAN+U relaxation, 4 runs (40 atoms, spin-polarised): from 26 s (18 k-points, 10 steps) to 44 s (84 k-points, 3 steps) on 16 vCPUs (AMD EPYC), summing to 2.4 min.", "r²SCAN+U single point with band energies, 2 runs (40 atoms, 84 k-points, spin-polarised): 55 s (bands at 61 k-points) and 64 s (bands at 105 k-points) on 16 vCPUs (AMD EPYC).", "Together these used 2.1 vCPU-hours."]}}